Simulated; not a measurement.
{"formula": "RhSb3", "space_group": "Im-3", "property": "relaxed structure and ground state", "method": {"name": "RPBE", "program": "dft", "in_general": "The crystal is relaxed with density functional theory in a plane-wave PAW code, using RPBE, a GGA functional, with spin. DFT starts from a learned potential's guess (PET-MAD or PET-OMat) where that lies near the starting structure, and from the starting structure too where the guess goes far. A few collinear magnetic orders are tried wherever a moment survives, and the relaxation keeps the starting symmetry unless such an order lowers it. All this is at 0 K, for perfectly ordered crystals, without zero-point energy, spin–orbit coupling, a Hubbard U or long-range dispersion forces."}, "structure": {"cell": {"a": 9.44}, "sites": [["Rh", "8c", 0.25, 0.25, 0.25], ["Sb", "24g", 0, 0.1548, 0.34]], "relaxed_in": "RPBE", "starting_structure": "a measured one from the Crystallography Open Database", "before_relaxation": {"space_group": "Im-3", "cell": {"a": 9.232}, "sites": [["Rh", "8c", 0.25, 0.25, 0.25], ["Sb", "24g", 0, 0.1517, 0.342]]}}, "values": {"volume_Å3_per_atom": 26.29, "density_g_per_cm3": 7.39, "formation_energy_eV_per_atom": -0.377, "band_gap_eV": 0.0, "magnetic_order": "none"}, "measured": ["Measured at an unlisted temperature: a = 9.232 Å (Acta Chemica Scandinavica A 28, 99, 1974; COD 9015265). The relaxed volume is 6.9% larger. In the measured cell, the relaxed fractional coordinates put every atom within 0.04 Å of its measured place."], "notes_on_the_results": {"notes": ["Relaxed RhSb₃: space group Im-3, 16 atoms in the primitive cell, 26.29 Å³ per atom, 7.39 g/cm³", "Neighbours: Rh has 6 Sb at 2.66 Å [octahedron, angles 85 to 95°]. Sb has 2 Rh at 2.66 Å and 2 Sb at 2.92 and 3.02 Å.", "Formation energy: −0.377 eV per atom, from fcc Rh (space group Fm-3m) and rhombohedral Sb (space group R-3m).", "Magnetism: no moments survive from a start with parallel spins.", "Band gap (RPBE): none, or under 0.05 eV, as the valence and conduction bands touch or nearly do. The density of states at the Fermi level, averaged over about 0.1 eV, is under 0.02 per eV per atom."]}, "run_times": {"this_calculation": ["RPBE single point, 4 runs (16 atoms): from 5 s (5×5×5 k-mesh, light settings) to 22 s (3×3×3 k-mesh, spin-polarised) on 4 vCPUs, summing to 61 s.", "RPBE relaxation (16 atoms, 5×5×5 k-mesh, 6 steps): 39 s on 16 vCPUs (Intel Xeon).", "RPBE single point with band energies, 3 runs (16 atoms, 5×5×5 k-mesh): from 19 s (bands at 2 k-points) to 29 s (bands at 9 k-points) on 4 vCPUs, summing to 70 s.", "RPBE single point with band energies (16 atoms, 5×5×5 k-mesh, bands at 133 k-points): 27 s on 16 vCPUs (Intel Xeon).", "Together these used 26 vCPU-minutes."]}}